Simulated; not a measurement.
{"formula": "Rb2NaUTe4", "space_group": "P2/m", "property": "refractive index and optical absorption", "method": {"name": "r²SCAN+rVV10 by independent particles, moved to HSE06's gap, without excitons, local fields, phonons or spin–orbit coupling", "program": "dft", "known_error": "We have no test on magnets, and in our tests on 54 other crystals with direct gaps over 1.2 eV, it missed the refractive index measured below the gap by 3% on average."}, "notes": ["Spin–orbit coupling, which is left out, splits a partly filled f shell, and may change the gap and this spectrum markedly.", "The onsets share the error of HSE06's gap. We have no test on such magnets, and in our tests on four magnetic dioxides of actinides HSE06 missed the measured gap by 0.3 eV on average.", "The remaining notes are on the crystal's structure and ground state.", "A partly filled 5f shell has several states in r²SCAN, and a calculation can end in one that is up to 0.1 eV per atom above the lowest, with another gap and another ranking of the magnetic orders.", "The ground state's moments on uranium are the spins alone, without the orbital moments that spin–orbit coupling brings. The real moments on uranium, and their order, may be quite different, or they may vanish.", "r²SCAN+rVV10 can choose the wrong magnetic order, or give one to a crystal that really has none."], "caution": "The crystal's structure or ground state is in some doubt; see the notes after the results.", "structure": {"cell": {"a": 7.895, "b": 4.606, "c": 8.696, "beta": 107.33}, "sites": [["Rb", "1a", 0, 0, 0], ["Rb", "1e", 0.5, 0.5, 0], ["Na", "1f", 0, 0.5, 0.5], ["U", "1g", 0.5, 0, 0.5], ["Te", "2m", 0.2597, 0, 0.6998], ["Te", "2n", 0.2835, 0.5, 0.3031]], "relaxed_in": "r²SCAN+rVV10", "starting_structure": "a calculated one from the Alexandria database"}, "values": {"refractive_index_at_long_wavelengths": 2.63, "electronic_permittivity": 6.94, "refractive_index_at_589_nm": 2.48, "refractive_index_at_589_nm_by_polarisation": {"along b": 2.22, "at 42° from a": 2.4, "at 25° from c": 2.81}, "birefringence_at_long_wavelengths": 0.426, "birefringence_at_589_nm": 0.596, "abbe_number": null, "onset_of_direct_absorption_at_1_per_μm_eV": 1.06, "onset_above_band_gap_eV": 0.08, "onset_of_direct_absorption_at_10_per_μm_eV": 1.7, "direct_absorption_at_589_nm_per_μm": 17, "efficiency_of_an_ideal_solar_cell_0.5_μm_thick_by_direct_absorption_percent": 28.2}, "ground_state": {"method": "r²SCAN+rVV10", "program": "dft", "energy_above_hull_meV_per_atom": 49, "magnetic_order": "antiferromagnetic"}, "notes_on_the_results": {"notes": ["Every transition is moved up by 0.50 eV, which makes the least direct gap 1.06 eV, as in HSE06. The band gap in HSE06 is 0.98 eV, and without phonons nothing is absorbed between the two.", "The transition across r²SCAN+rVV10's least direct gap is weak: its Kane energy 2|p|²/m is 0.02 eV, as a mean over polarisations. The first transition at that point whose mean Kane energy is 1 eV or more lies 2.10 eV higher.", "Some polarisation reaches 1 per μm at 1.06 eV, and at 1.22 eV all of them do, a spread of 0.16 eV. The first polarisation lies at 34° from a and the last along b, 90° apart.", "Up to 8 eV, the mean ε₂, smoothed by 0.1 eV, has 5 peaks, of which the lowest in energy and the most prominent are 4.1 at 2.0 eV, 4.1 at 2.5 eV, 5.3 at 3.3 eV and 5.8 at 4.1 eV.", "Light of 589 nm lies above the direct gap, so the index there is the real part of a complex one, which we haven't tested and which can change fast with the wavelength. The mean index doesn't rise from 656 nm to 486, where it is 2.81 and 2.63, so it has no Abbe number.", "Sunlight (AM1.5G) offers 49.4 mA/cm² above the band gap of 0.98 eV, of which a film 500 nm thick on a mirror, with no reflection at its front, absorbs 44.6 by direct transitions. With only the radiative loss of a perfect absorber with that gap, a film's efficiency would be 28.2%.", "In a magnet one shift for all transitions is crude, and those within an ion's own shell, which colour many such crystals, are missing. With uranium, spin–orbit coupling could lower the edge by anything from almost nothing to about 1.2 eV, and no value from this spectrum is corrected for that. If p, d or f levels of uranium and Te form a band edge, spin–orbit coupling mixes them, which can brighten a weak or forbidden transition, though not one that parity forbids, and can shrink the spread between polarisations. r²SCAN+rVV10 misplaces the f levels of uranium, so the transitions from or to them are unreliable.", "The remaining notes are on the crystal's structure and ground state.", "In r²SCAN+rVV10, a gap as narrow as this crystal's is often half the real one, or less."]}, "run_times": {"this_property": ["HSE06 single point with band energies, 2 runs (16 atoms, 20 k-points, bands at 9 k-points, spin-polarised): 14 to 18 min each on 32 vCPUs (Intel Xeon).", "PBEsol+U single point, 2 runs (16 atoms, 6 k-points, spin-polarised): 12 to 27 s each on 4 vCPUs (Intel Xeon).", "PBEsol+U search for the lowest filling of the orbitals (16 atoms, 6 k-points, spin-polarised, light settings): 95 s on 4 vCPUs (Intel Xeon).", "r²SCAN+rVV10 single point with independent-particle optics, 2 runs (16 atoms, 64 k-points, spin-polarised): 94 s (1 k-point for the optics, 52 empty bands) and 21 min (126 empty bands, k·p interpolation between the k-points) on 16 vCPUs.", "Together these used 23 vCPU-hours."]}}